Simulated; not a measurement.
{"formula": "ZnTa2O6", "space_group": "Pbcn", "property": "point defect", "of": {"defect": "interstitial H"}, "method": {"name": "HSE06 supercell at one k-point, with the atoms held where r²SCAN left them after a search in PBEsol, and corrected for its size", "program": "VASP 6.6.1, with our DFT code for the band gap and the permittivities, and pydefect 0.10.1 for the correction", "known_error": "Hydrogen's levels were 0.09 eV from measured ones on average in eight semiconductors, though in wide gaps it came out deep where a shallow state is also seen."}, "notes": ["Charges from +1 to −1 were calculated, in a supercell of 144 atoms whose images lie 10.1 Å apart. There, at one mean-value k-point, away from Γ, VASP relaxed eleven defect structures with PBEsol, and then, with r²SCAN, the best at each charge that the defect held. A relaxation stops, often at its first step in the second functional, once it is predicted to gain under 4 meV more in the first or 8 meV in the second, and that gain is counted. One that runs out of steps may have up to 50 meV left. The size correction (after Kumagai and Oba) uses a static permittivity of 27 to 52 by axis.", "Only its likeliest places were calculated, so a lower one may have been missed. Only the nearest neighbours are listed, so longer bonds may be left out.", "In such a compound of Ta, HSE06's gap may be too wide as well as too narrow, and the levels' depths err with it.", "The remaining notes are on the crystal's structure and ground state.", "In a wide-gap oxide of Ti, V, Nb, Ta, Mo or W, the gap in r²SCAN is typically 0 to 15% below the measured edge of absorption, by our tests."], "caution": "Some of these results are doubtful; see the notes after them.", "structure": {"cell": {"a": 4.707, "b": 17.119, "c": 5.059}, "sites": [["Zn", "4c", 0, 0.1022, 0.25], ["Ta", "4c", 0, 0.444, 0.25], ["Ta", "4c", 0, 0.7802, 0.25], ["O", "8d", 0.2187, 0.4646, 0.5719], ["O", "8d", 0.2299, 0.1286, 0.5987], ["O", "8d", 0.239, 0.2106, 0.0738]], "relaxed_in": "r²SCAN", "starting_structure": "a measured one from the Crystallography Open Database"}, "values": {"host_band_gap_eV": 4.65, "stable_charges": null, "transition_levels": [{"charges": "+1/-1", "above_valence_band_eV": null, "below_conduction_band_eV": null}]}, "ground_state": {"method": "r²SCAN", "program": "our DFT code", "energy_above_hull_meV_per_atom": 0, "magnetic_order": "none"}, "notes_on_the_results": {"notes": ["VASP then ran HSE06 on two of the defect's structures and on the perfect cell, with the atoms held. Those are the states that were stable in r²SCAN or might become so, and the hybrid hasn't tested any other charge. The valence-band top is the perfect cell's highest level, moved by r²SCAN's step from its k-point to the true top, and the gap of 4.7 eV is HSE06's by our DFT code. These values leave out spin–orbit coupling, which narrows the ground state's gap by 0.09 eV.", "As the Fermi level rises through the gap, the defect's charge seems to go from +1 to −1. (+1/−1) isn't settled: at a charge of 0, the search for a trapped electron found only one that has at most a quarter of its orbital on any one atom, and whose depth this method can't give. Whatever that state's energy, the charges +1 and −1 cross 4.56 eV above the valence-band top and 0.09 eV below the conduction-band bottom, so the donor level is at least that deep. The charge of −1 may not be stable at all, since the state at a charge of 0 may lie lower.", "Counting from the valence-band top, the study from r²SCAN's energies, in the same gap, has (+1/−1) unsettled at 4.52 eV.", "At a charge of +1, it has 1 O at 1.04 Å. At a charge of −1, it has 1 Ta at 1.70 Å and 3 O at 1.97 to 2.04 Å."]}, "run_times": {"this_property": ["Our DFT code, r²SCAN single point (36 atoms, 24 k-points): 17 s on 4 vCPUs (AMD EPYC).", "Our DFT code, HSE06 single point with band energies (36 atoms, 18 k-points, bands at 5 k-points): 3.6 min on 16 vCPUs (AMD EPYC).", "Our DFT code, r²SCAN single point with band energies (36 atoms, 50 k-points, bands at 4 k-points): 11 s on 16 vCPUs (AMD EPYC).", "Our DFT code, r²SCAN DFPT Γ-point phonons, permittivity and Born charges with their ground state (36 atoms, 24 k-points, further k-points of its own for the field's response): 2.3 min on 16 vCPUs (AMD EPYC).", "pydefect, finite-size charge corrections, 18 runs: 2 to 7 s each on 4 vCPUs (AMD EPYC), summing to 62 s.", "Its runs, timed or not, include those on the perfect crystal, and the semilocal search for the defect's structures."]}}